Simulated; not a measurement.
{"formula": "YRhIn4", "space_group": "Cmcm", "property": "relaxed structure and formation energy", "method": {"name": "r²SCAN", "program": "dft", "known_error": "On alloys and other crystals with few anions or none in our tests, it missed measured formation enthalpies by 0.05 eV per atom and volumes by 1.5% on average. Its competing phases and elements may have used any of our builds. Put on one zero, their energies agreed within 0.13 meV per atom in nine of ten, but about one magnetic run in fifty ended in another state."}, "notes": ["A learned potential took the relaxation's first steps, and DFT finished it. No distortion of lower symmetry was looked for, except any that an order of spins or orbitals brings, so the crystal may be unstable against one.", "The hull is built from a list of measured and predicted phases of these elements, in the same method. Most of those were relaxed by a learned potential and then loosely by DFT, which in a few left the potential's cell as it was.", "In our tests the cohesive energies of 22 transition metals missed by 0.4 eV per atom on average, and a compound carries its elements' errors in proportion.", "The states at the Fermi level are averaged over about 0.1 eV.", "A label such as In1 counts that element's sites, in the structure's order.", "The formation energy is relative to hcp Y (ferromagnetic in r²SCAN, unlike the real metal; the moments lower that metal by about 40 meV per Y atom), fcc Rh and tetragonal In.", "Our list of phases has no other structure of this formula, so none was compared."], "values": {"formation_energy_eV_per_atom": -0.542, "energy_above_hull_meV_per_atom": 41, "cohesive_energy_eV_per_atom": 3.73, "band_gap_eV": 0.0, "states_at_fermi_level_per_eV_per_atom": 0.35, "unenhanced_sommerfeld_coefficient_mJ_per_K2_per_mol_of_atoms": 0.82, "density_g_per_cm3": 7.97, "volume_Å3_per_atom": 22.6, "magnetic_order": "none", "dimensions_of_bonding": 3, "is_polar": false, "nearest_neighbours_Å": {"Rh–In": 2.65, "In–In": 2.98, "Y–In": 3.22}, "neighbours": {"Y": "13 In at 3.22 to 3.83 Å and 2 Rh at 3.29 Å", "Rh": "7 In (1 at 2.65, 2 at 2.66 and 4 at 2.76 Å) and 2 Y at 3.29 Å", "In1": "8 In (2 at 3.06, 4 at 3.09 and 2 at 3.68 Å) and 4 Y at 3.58 Å [distorted cuboctahedron]", "In2": "1 Rh at 2.65 Å, 8 In (4 at 3.09 and 4 at 3.31 Å) and 3 Y (1 at 3.22 and 2 at 3.83 Å)", "In3": "3 Rh (1 at 2.66 and 2 at 2.76 Å), 6 In at 2.98 to 3.31 Å and 3 Y (2 at 3.25 and 1 at 3.46 Å)"}, "lowest_mixture_of_other_formulas": [{"formula": "YRhIn5", "space_group": "P4/mmm", "share_of_atoms": 0.778, "formation_energy_eV_per_atom": -0.542, "structure_is_from": "the Materials Project"}, {"formula": "YRhIn2", "space_group": "Cmcm", "share_of_atoms": 0.222, "formation_energy_eV_per_atom": -0.726, "structure_is_by_analogy": true}], "energy_above_that_mixture_meV_per_atom": 41}, "structure": {"cell": {"a": 4.443, "b": 16.569, "c": 7.369}, "sites": [["Y", "4c", 0, 0.3718, 0.25], ["Rh", "4c", 0, 0.7257, 0.25], ["In", "4a", 0, 0, 0], ["In", "4c", 0, 0.5661, 0.25], ["In", "8f", 0, 0.1836, 0.0477]], "relaxed_in": "r²SCAN", "before_relaxation": {"source": "a guess, made by putting other elements into a known structure and scaling its cell", "space_group": "Cmcm", "cell": {"a": 4.528, "b": 16.92, "c": 7.19}, "sites": [["Y", "4c", 0, 0.3778, 0.25], ["Rh", "4c", 0, 0.7242, 0.25], ["In", "4a", 0, 0, 0], ["In", "4c", 0, 0.5701, 0.25], ["In", "8f", 0, 0.1856, 0.0487]]}}, "notes_on_the_results": {"notes": ["No lower state came from starting with parallel or opposed spins."]}, "run_times": {"relaxation_and_ground_state": ["The learned potential PET-MAD, first guess at the structure, which DFT may not use (12 atoms): 17 s on 4 vCPUs (AMD EPYC).", "r²SCAN single point, 7 runs (12 atoms): from 13 s (144 k-points, light settings) to 53 s (144 k-points, spin-polarised, light settings) on 4 vCPUs (Intel Xeon), summing to 3.3 min.", "r²SCAN single point, 5 runs: from 7 s (12 atoms, 360 k-points) to 50 s (24 atoms, 96 k-points, spin-polarised, light settings) on 16 vCPUs, summing to 2.4 min.", "r²SCAN relaxation, 2 runs (12 atoms): 12 s (160 k-points, 5 steps) and 12 s (360 k-points, 4 steps) on 16 vCPUs.", "r²SCAN single point with band energies (12 atoms, 162 k-points, bands at 166 k-points): 7 s on 16 vCPUs (AMD EPYC).", "Together these used 61 vCPU-minutes."]}}